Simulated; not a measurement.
{"formula": "TbAg(C2O4)(SO4)·H2O", "space_group": "C2/m", "property": "phonon spectrum", "method": {"name": "harmonic phonons by finite displacements in r²SCAN+rVV10", "program": "Our DFT code for the forces and phonopy 4.13 for the interpolation, with our own scripts for the force constants and sums", "known_error": "In our tests of r²SCAN, 11 of 136 crystals with a measured structure had an imaginary mode, and in 7 crystals whose lowest mode was at 20i to 73i cm⁻¹, VASP's lay within 9 cm⁻¹ of it."}, "notes": ["The force constants are from frozen waves at 6 distinct wavevectors, on a superlattice that is at least 13 Å across.", "The LO–TO splitting is from Born charges and ε∞ found by perturbation theory in our DFT code with r²SCAN.", "The optical frequencies at Γ are without the shift of the longitudinal modes.", "The zone's boundary is listed only where a wave doubles the cell.", "The dispersion's lines are in the reciprocal axes of the conventional cell, and run from Γ up to the wave that doubles the primitive cell. A point with * is interpolated, which is least sure for the lowest branches, and can make a real mode imaginary. At ζ = 0 the longitudinal modes have their shift for that direction. Only the lowest and the highest modes are listed, and … stands for the rest.", "A negative frequency is an imaginary one.", "Wavevectors q are in the reciprocal axes of the conventional cell.", "Our tests of these vibrations against measurement had no crystal with a partly filled 4f shell in the core.", "The remaining notes are on the crystal's structure and ground state.", "Tb is calculated as trivalent, with its 4f electrons held in the core, so their moment and levels are left out. Its PAW file is pslibrary's, regenerated with an added f projector that was set by agreement with VASP.", "Tb's filled 4f level can really lie above the anions' bands, and narrow the gap greatly.", "r²SCAN+rVV10 puts Cu's and Ag's filled d levels too high, so such a compound's gap is typically 0.8 to 1.5 eV too narrow, and can close."], "caution": "Some of these results are doubtful; see the notes after them.", "structure": {"cell": {"a": 13.526, "b": 6.876, "c": 9.011, "beta": 116.12}, "sites": [["Ag", "4i", 0.0818, 0, 0.1665], ["Tb", "4i", 0.2444, 0, 0.7623], ["H", "4i", 0.3053, 0, 0.4813], ["H", "4i", 0.4179, 0, 0.6416], ["C", "4g", 0, 0.39, 0], ["C", "4i", 0.0182, 0, 0.4305], ["S", "4i", 0.3283, 0, 0.2031], ["O", "4i", 0.0557, 0, 0.7154], ["O", "4i", 0.1198, 0, 0.4723], ["O", "4i", 0.2561, 0, 0.0229], ["O", "4i", 0.3378, 0, 0.6006], ["O", "4i", 0.4441, 0, 0.238], ["O", "8j", 0.0896, 0.3083, 0.0892], ["O", "8j", 0.1986, 0.3274, 0.7217]], "relaxed_in": "r²SCAN+rVV10", "starting_structure": "a calculated one from the Materials Project"}, "values": {"has_imaginary_modes": true, "most_imaginary_frequency_cm-1": -245, "most_imaginary_at": "q = (1, 0, 1/2)", "highest_frequency_cm-1": 3749, "optical_frequencies_at_gamma_cm-1": [-240, -198, 50, 51, 57, 65, 73, 76, 79, 87, 100, 106, 107, 108, 130, 131, 135, 137, 138, 147, 148, 160, 167, 169, 173, 180, 195, 199, 200, 208, 214, 221, 234, 248, 249, 274, 279, 280, 283, 304, 306, 383, 392, 395, 424, 432, 449, 457, 468, 491, 511, 516, 572, 587, 589, 589, 604, 608, 616, 617, 624, 633, 638, 652, 652, 804, 807, 816, 848, 931, 952, 1023, 1026, 1067, 1070, 1099, 1112, 1189, 1193, 1360, 1360, 1476, 1490, 1629, 1632, 1634, 1641, 1650, 1673, 3452, 3453, 3733, 3738], "highest_longitudinal_frequency_at_gamma_cm-1": 3749, "frequencies_at_zone_boundary_cm-1": {"q = (1, 0, 1/2)": [-245, -194, 30, 35, 45, 56, 61, 68, 80, 85, 95, 96, 101, 103, 105, 108, 108, 113, 128, 133, 138, 140, 143, 150, 159, 161, 171, 171, 189, 189, 190, 193, 197, 210, 219, 249, 249, 263, 272, 282, 282, 284, 304, 308, 386, 392, 395, 424, 431, 451, 462, 463, 492, 514, 519, 573, 587, 590, 590, 608, 610, 618, 619, 620, 629, 638, 656, 658, 804, 811, 816, 848, 930, 952, 1023, 1026, 1067, 1069, 1096, 1120, 1198, 1220, 1360, 1366, 1476, 1490, 1624, 1631, 1644, 1651, 1660, 1670, 3458, 3461, 3735, 3736], "q = (0, 0, 1/2)": [-245, -196, 20, 37, 44, 53, 68, 68, 79, 81, 88, 89, 96, 96, 103, 104, 108, 110, 131, 134, 135, 139, 149, 151, 158, 162, 163, 172, 183, 199, 202, 204, 209, 213, 215, 244, 245, 262, 272, 283, 288, 289, 300, 307, 386, 394, 395, 426, 430, 448, 458, 465, 491, 511, 524, 572, 584, 589, 592, 606, 608, 617, 618, 622, 628, 638, 654, 664, 804, 813, 816, 848, 930, 952, 1024, 1025, 1068, 1068, 1102, 1144, 1192, 1194, 1360, 1364, 1476, 1490, 1630, 1632, 1634, 1645, 1672, 1681, 3454, 3454, 3733, 3749], "q = (1, 0, 0)": [-243, -194, 25, 42, 42, 49, 49, 56, 58, 67, 76, 77, 87, 95, 110, 116, 119, 128, 128, 129, 137, 137, 147, 149, 165, 166, 177, 179, 183, 189, 199, 201, 201, 206, 220, 240, 250, 254, 272, 278, 286, 290, 303, 305, 385, 392, 395, 425, 431, 453, 461, 464, 492, 514, 521, 575, 584, 589, 593, 606, 610, 617, 622, 624, 630, 638, 654, 658, 804, 807, 816, 848, 931, 952, 1025, 1025, 1066, 1071, 1099, 1125, 1203, 1207, 1360, 1362, 1476, 1491, 1628, 1631, 1632, 1647, 1656, 1701, 3452, 3467, 3736, 3736], "q = (1/2, 1/2, 1/2)": [-211, -204, 33, 45, 53, 68, 69, 79, 84, 90, 97, 100, 110, 112, 119, 119, 120, 130, 130, 133, 139, 142, 146, 153, 154, 165, 165, 174, 186, 194, 198, 201, 210, 216, 222, 236, 248, 251, 276, 277, 283, 285, 287, 293, 385, 392, 395, 430, 431, 450, 459, 465, 495, 517, 524, 573, 587, 587, 591, 604, 609, 616, 618, 627, 628, 635, 654, 659, 804, 816, 819, 848, 930, 950, 1020, 1022, 1077, 1079, 1112, 1141, 1193, 1195, 1358, 1369, 1476, 1491, 1628, 1633, 1640, 1641, 1651, 1671, 3454, 3455, 3734, 3738], "q = (1/2, 1/2, 0)": [-209, -202, 38, 43, 48, 62, 64, 74, 82, 82, 96, 102, 103, 108, 115, 122, 124, 127, 130, 134, 137, 139, 142, 152, 153, 159, 173, 175, 185, 193, 197, 208, 214, 220, 224, 244, 245, 247, 276, 277, 283, 285, 290, 290, 386, 391, 395, 430, 431, 451, 458, 466, 497, 518, 522, 573, 586, 587, 591, 606, 607, 617, 619, 628, 633, 635, 653, 656, 807, 814, 816, 848, 931, 950, 1020, 1022, 1081, 1083, 1117, 1122, 1193, 1198, 1361, 1366, 1476, 1491, 1626, 1636, 1643, 1643, 1660, 1660, 3452, 3459, 3734, 3736]}, "dispersion_cm-1": {"(ζ, 0, 0)": {"ζ = 0": [-240, -198, 0, 0, 0, 50, 53, 57, 65, 73, 77, 79, 87, 100, 106, 107, 108, "…", 1700, 3453, 3473, 3733, 3740], "ζ = 1/2*": [-242, -196, 5, 31, 46, 46, 51, 60, 74, 75, 80, 85, 94, 95, 102, "…", 1701, 3452, 3470, 3733, 3739], "ζ = 1": [-243, -194, 25, 42, 42, 49, 49, 56, 58, 67, 76, 77, 87, 95, 110, "…", 1701, 3453, 3467, 3735, 3736]}, "(0, ζ, 0)": {"ζ = 0": [-220, -198, 0, 0, 0, 50, 51, 58, 65, 73, 76, 79, 87, 100, 106, 107, 108, "…", 1673, 3452, 3453, 3733, 3738], "ζ = 1/2*": [-211, -199, 11, 30, 46, 59, 66, 72, 74, 75, 98, 103, 104, 115, 117, "…", 1672, 3452, 3458, 3734, 3736], "ζ = 1": [-243, -194, 25, 42, 42, 49, 49, 56, 58, 67, 76, 77, 87, 95, 110, "…", 1701, 3453, 3467, 3735, 3736]}, "(0, 0, ζ)": {"ζ = 0": [-240, -198, 0, 0, 0, 50, 53, 57, 65, 73, 77, 79, 87, 100, 106, 107, 108, "…", 1681, 3453, 3455, 3733, 3749], "ζ = 1/4*": [-242, -197, 11, 33, 42, 46, 61, 62, 69, 69, 81, 88, 93, 95, 104, "…", 1681, 3453, 3454, 3733, 3749], "ζ = 1/2": [-245, -196, 20, 37, 44, 53, 68, 68, 79, 81, 88, 89, 96, 96, 103, "…", 1681, 3453, 3454, 3733, 3749]}}, "density_of_states": {"bin_width_cm-1": 200, "percent_of_modes": [30, 17, 12, 9, 6, 8, 3, 2, 6, 0, 0, 0, 0, 0, 0, 0, 0, 2, 2], "percent_imaginary": 2.1}, "mean_frequency_cm-1": null, "zero_point_energy_meV_per_atom": null, "vibrational_entropy_J_per_K_mol_atoms": null, "isochoric_heat_capacity_J_per_K_mol_atoms": null}, "ground_state": {"method": "r²SCAN+rVV10", "program": "our DFT code", "energy_above_hull_meV_per_atom": 54, "magnetic_order_without_4f_moments": "none"}, "notes_on_the_results": {"notes": ["There are imaginary modes at 6 of the 6 wavevectors that were calculated. The lowest calculated mode is 245i cm⁻¹ at q = (1, 0, 1/2). It has 74% of its kinetic energy on H and 25% on O, and moves the atoms mostly along b. H moves furthest. So the crystal would distort at 0 K, unless zero-point motion prevents it. Heat can make such a structure stable, which harmonic phonons can't show.", "The sums over the modes don't count as values, since they need every mode to be real. With every imaginary mode, which is 2.1% of all, taken as a real one of the same size, the sums over the zone give a mean frequency of 667 cm⁻¹, a zero-point energy of 124.0 meV per atom, and at 298 K an entropy of 18.2 and a heat capacity of 15.2 J/(K·mol of atoms). The lowest gap in the spectrum runs from 264 to 272 cm⁻¹."]}, "run_times": {"this_property": ["Our DFT code, r²SCAN+rVV10 single point, 247 runs: from 9 s (32 atoms, 48 k-points) to 49 s (64 atoms, 24 k-points) on 16 vCPUs, summing to 88 min.", "Our DFT code, r²SCAN DFPT permittivity and Born charges with their ground state (32 atoms, 30 k-points): 2.5 min on 16 vCPUs (AMD EPYC).", "phonopy, phonon spectrum and thermal properties from given force constants (32 atoms): 56 s on 4 vCPUs (Intel Xeon).", "phonopy, phonon density of states from given force constants (32 atoms): 21 s on 4 vCPUs (Intel Xeon).", "phonopy, phonon dispersion from given force constants (32 atoms): 2 s on 4 vCPUs (Intel Xeon).", "Together these used 24 vCPU-hours."]}}